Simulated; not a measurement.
{"formula": "Gd2V2O7", "space_group": "C2", "property": "dielectric response", "method": {"name": "r²SCAN+U (U = 1 eV on V) finite displacements for the vibrations and the Born charges, by forces and Berry phases, and HSE06 perturbation theory for the electronic permittivity, at 0 K, in its magnetic order", "program": "dft", "known_error": "In our tests of this method on magnetic insulators in which HSE06 gave a value, most of them with a U, the electronic permittivity was typically 5% from the measured one (12 crystals, whose mean errors reached 10%), and the static one typically 7% (15, many measured at room temperature, whose mean errors reached 21%)."}, "notes": ["Perturbation theory here doesn't take r²SCAN with spin, so the electronic permittivity is HSE06's, on the same structure.", "The indices and the reflectance, at normal incidence, hold well below the gap and above the vibrations, and the polarisability is by Clausius and Mossotti's relation. A single permittivity is a mean over directions, and the single index and the reflectance follow from the mean electronic permittivity. The principal indices are listed lowest first, and the birefringence is their spread.", "Tensors have x along a and y in the plane of a and b, and a Born tensor is that of the atom at its site's listed position, with a row for each direction of the field. An element's sites are numbered in the structure's order.", "The listed frequencies are harmonic, at Γ and transverse, with each degenerate set given once, and a negative one is imaginary. Stability away from Γ wasn't calculated.", "The remaining notes are on the crystal's structure and ground state.", "The crystal's structure is within 0.1 Å of space group C2/m.", "In our tests on oxides, the gap in r²SCAN with a U missed measured ones by 0.5 eV on average, and was about as often too wide as too narrow.", "r²SCAN+U can choose the wrong magnetic order, or give one to a crystal that really has none.", "With a U, an order of the d orbitals can distort a crystal far more than it really does."], "caution": "Some of these results are doubtful; see the notes after them.", "values": {"static_permittivity": null, "electronic_permittivity": 4.34, "ionic_permittivity": null, "refractive_index": 2.08, "principal_refractive_indices": [1.961, 2.087, 2.199], "birefringence": 0.238, "reflectance_below_the_gap": 0.124, "electronic_polarisability_Å3_per_formula_unit": 20.6, "static_permittivity_tensor": null, "electronic_permittivity_tensor": [[4.83, 0, -0.01], [0, 3.85, 0], [-0.01, 0, 4.35]], "born_charges_e": [{"site": "Gd1", "mean": 4.6, "tensor": [[4.95, 0, -0.03], [0, 4.37, 0], [-0.12, 0, 4.48]]}, {"site": "Gd2", "mean": 4.41, "tensor": [[4.36, 0, -0.13], [0, 4.37, 0], [-0.02, 0, 4.5]]}, {"site": "V", "mean": 4.31, "tensor": [[3.01, -0.92, 1.17], [-0.4, 4.1, 0.03], [1.11, 0.08, 5.83]]}, {"site": "O1", "mean": 0.11, "tensor": [[1.8, 0, -0.86], [0, -0.89, 0], [-0.99, 0, -0.56]]}, {"site": "O2", "mean": -3.04, "tensor": [[-3.68, 0.02, -3.61], [-0.05, -2.0, -0.01], [-1.03, 0.01, -3.45]]}, {"site": "O3", "mean": -2.93, "tensor": [[-2.39, 2.52, 1.77], [-0.14, -3.03, -1.53], [0.28, -2.25, -3.38]]}, {"site": "O4", "mean": -2.9, "tensor": [[-2.49, -1.65, 1.18], [0.3, -3.0, 1.49], [0.21, 2.14, -3.21]]}], "infrared_active_frequencies_cm-1": [-200, 75, 88, 126, 129, 152, 160, 165, 184, 213, 237, 251, 272, 300, 321, 323, 362, 364, 373, 375, 399, 460, 474, 508, 523, 628, 675, 678, 715, 789], "permittivity_that_each_adds": null, "other_optical_frequencies_cm-1": [], "highest_polar_longitudinal_frequency_cm-1": 851}, "structure": {"cell": {"a": 6.91, "b": 9.417, "c": 5.131, "beta": 101.19}, "sites": [["Gd", "2a", 0, 0, 0], ["Gd", "2a", 0, 0.3843, 0], ["V", "4c", 0.236, 0.6909, 0.4077], ["O", "2b", 0, 0.6897, 0.5], ["O", "4c", 0.0931, 0.1941, 0.2782], ["O", "4c", 0.2339, 0.5359, 0.2084], ["O", "4c", 0.236, 0.8526, 0.2179]], "relaxed_in": "r²SCAN+U (U = 1 eV on V)", "starting_structure": "a calculated one from the Alexandria database"}, "ground_state": {"method": "r²SCAN+U", "program": "dft", "energy_above_hull_meV_per_atom": 114, "magnetic_order": "ferrimagnetic", "kind_of_order_is_decided_in_this_method": false}, "notes_on_the_results": {"notes": ["For one entry of the Born tensor of the site O1, r²SCAN+U gives 1.80 e and HSE06 gives −4.18 e. So large a difference is rare in our runs, and either calculation's Born charges may be far off, as may any figure that rests on them.", "The static permittivity is too unsure to count as a result. A vibration at Γ is imaginary, at 200i cm⁻¹, so in r²SCAN+U the crystal would distort, unless zero-point motion or heat holds it. The ions' response holds only at a minimum. Moving the atoms along the vibration at 200i cm⁻¹ would lower the space group to P1. From the electrons and the real vibrations alone, the static permittivity would be 11.5 along b, and from 13.9 to 22.3 in the plane of a and c, with a mean of 15.9. That leaves out a polar vibration that came out imaginary or at zero, so a real crystal's value may be far higher for a field along that vibration's dipole.", "The lowest optical vibration's kinetic energy is 76% O and 20% V, and the highest one's 95% O.", "By site, the lowest vibration's kinetic energy is 38% O3, 34% O4 and 20% V.", "Where the gap without exact exchange is narrow or closed, as it is here, HSE06's electronic permittivity can be far off.", "For comparison, the crystal was relaxed again and calculated wholly in PBEsol, with a U of 2.4 eV on V. Its volume there is 1.6% smaller. Its gap on the k-mesh is then 0.77 eV. That gives a mean electronic permittivity of 6.55 and no firm static one, with the lowest vibration at 192i cm⁻¹. That relaxation, and any run in PBEsol with phonons or Berry phases, count in this record's times, but not in its values.", "The remaining notes are on the crystal's structure and ground state.", "The crystal's relaxation began in space group C2/m with 11 atoms in the primitive cell, and didn't keep that symmetry.", "Another structure of this formula, one from the Materials Project in space group Fd-3m, lies 53 meV per atom below the crystal.", "The magnetic order is undecided, since the lowest states are too close to rank with confidence.", "The gap depends on the order: in r²SCAN+U and on the same k-points, another state, with opposed spins and no net moment, has a gap that is 0.16 eV wider."]}, "run_times": {"this_property": ["r²SCAN+U finite-difference Γ-point phonons with their ground state (11 atoms, 144 k-points, spin-polarised): 20 min on 16 vCPUs (AMD EPYC).", "r²SCAN+U single point with Berry-phase polarisation, 34 runs (11 atoms, 392 k-points, spin-polarised): 30 s to 1.9 min each on 16 vCPUs, summing to 35 min.", "HSE06 single point (11 atoms, 60 k-points, spin-polarised): 4.5 min on 16 vCPUs (AMD EPYC).", "HSE06 DFPT permittivity and Born charges with their ground state (11 atoms, 60 k-points, further k-points of its own for the field's response, spin-polarised): 7.5 min on 32 vCPUs (AMD EPYC).", "PBEsol+U single point, 6 runs (11 atoms, spin-polarised): from 10 s (36 k-points, light settings) to 52 s (256 k-points) on 4 vCPUs (AMD EPYC), summing to 2.5 min.", "PBEsol+U search for the lowest filling of the orbitals, 2 runs (11 atoms, 3×3×3 k-mesh, spin-polarised, light settings): 14 to 75 s each on 4 vCPUs (AMD EPYC).", "PBEsol+U relaxation (11 atoms, 120 k-points, spin-polarised, 8 steps): 24 s on 16 vCPUs (AMD EPYC).", "PBEsol+U single point with band energies, 2 runs (11 atoms, 240 k-points, spin-polarised): 18 s (bands at 35 k-points) and 33 s (bands at 223 k-points) on 16 vCPUs (AMD EPYC).", "PBEsol+U DFPT Γ-point phonons, permittivity and Born charges with their ground state (11 atoms, 144 k-points, 288-point k-mesh for the field's response in a reduced basis, 1,120-point k-mesh for the sum of the electric susceptibility, spin-polarised): 17 min on 16 vCPUs (AMD EPYC).", "Together these used 25 vCPU-hours."]}}